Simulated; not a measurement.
{"formula": "TlBi2PuO8", "space_group": "C2/m", "property": "electric field gradients and quadrupole couplings", "method": {"name": "r²SCAN", "program": "dft", "known_error": "In our tests on 74 crystals, none a known magnet or with a U, 83 quadrupole couplings lay typically 10% from the measured ones, but small ones can be far off, and in four salts with nearly degenerate d orbitals Fe's Mössbauer splittings were mostly 1.6 to 3 times too large."}, "notes": ["The gradients are for atoms at rest. Vzz is the tensor's principal value of largest size. A coupling is the size of eQVzz/h, for the isotope's tabulated quadrupole moment Q (Stone, IAEA, INDC(NDS)-0833, 2021, and for Bi arXiv:2503.19488). A site's number counts its element's sites in the structure's order. The gradients are calculated with harder PAW data than usual, which can change the gradients at elements other than Bi by about a tenth.", "Spin–orbit coupling is left out, which can move the gradients at and beside Tl, Bi and Pu. In our tests it moved some heavy elements' by next to nothing, and Bi's in Bi₂Se₃ by over half.", "The gradients are those of the magnetic state, whose order, uneven filling of the orbitals or slight distortion can give a site a gradient or an asymmetry that the structure's symmetry forbids. Where it makes a site's atoms differ, the largest is given. An NQR line leaves out the hyperfine field of that order, which would split it.", "The remaining notes are on the crystal's structure and ground state.", "A partly filled 5f shell has several states in r²SCAN, and a calculation can end in one that is up to 0.1 eV per atom above the lowest, with another gap and another ranking of the magnetic orders.", "r²SCAN puts the filled 5f levels of plutonium too high and the empty ones too low, so the real gap may be much wider than r²SCAN's, as it was by 1.5 to 2 eV in our tests of three dioxides.", "r²SCAN can choose the wrong magnetic order, or give one to a crystal that really has none."], "caution": "The crystal's structure or ground state is in some doubt; see the notes after the results.", "values": {"sites": {"Tl": {"Vzz_1e21_V_per_m2": -77.2, "asymmetry": 0.42}, "Bi": {"Vzz_1e21_V_per_m2": -29.7, "asymmetry": 0.64, "Vzz_axis": "towards a neighbouring O", "isotope": "209Bi", "quadrupole_coupling_size_MHz": 303, "highest_NQR_line_MHz": 48.8}, "Pu": {"Vzz_1e21_V_per_m2": null}, "O1": {"Vzz_1e21_V_per_m2": 13.2, "asymmetry": 0.55, "isotope": "17O", "quadrupole_coupling_size_MHz": 8.2, "highest_NQR_line_MHz": 2.33}, "O2": {"Vzz_1e21_V_per_m2": -5.47, "asymmetry": 0.47, "isotope": "17O", "quadrupole_coupling_size_MHz": 3.38, "highest_NQR_line_MHz": 0.977}, "O3": {"Vzz_1e21_V_per_m2": 5.18, "asymmetry": 0.51, "isotope": "17O", "quadrupole_coupling_size_MHz": 3.21, "highest_NQR_line_MHz": 0.921}, "O4": {"Vzz_1e21_V_per_m2": 6.0, "asymmetry": 0.71, "isotope": "17O", "quadrupole_coupling_size_MHz": 3.71, "highest_NQR_line_MHz": 1.03}}}, "structure": {"cell": {"a": 7.48, "b": 6.984, "c": 7.319, "beta": 92.07}, "sites": [["Tl", "2a", 0, 0, 0], ["Bi", "4i", 0.4784, 0, 0.7492], ["Pu", "2c", 0, 0, 0.5], ["O", "4g", 0, 0.2896, 0], ["O", "4h", 0, 0.2918, 0.5], ["O", "4i", 0.1669, 0, 0.3183], ["O", "4i", 0.194, 0, 0.7265]], "relaxed_in": "r²SCAN", "starting_structure": "a calculated one from the Alexandria database"}, "ground_state": {"method": "r²SCAN", "program": "dft", "energy_above_hull_meV_per_atom": 79, "magnetic_order": "antiferromagnetic"}, "notes_on_the_results": {"notes": ["In 10²¹ V/m², Vzz comes out as +93.1 (asymmetry 0.03) at Pu. That isn't given as a value, since the f shell may be partly filled, and this calculation can't be relied on for which of its orbitals are filled.", "By Löwdin's projections, Bi's p orbital along the axis of Vzz holds 0.53 electrons, and the two across it 0.48 each on average. These counts move charge from anions to cations, so they compare only between sites with like neighbours, and to about 0.03 electron. In our tests an imbalance of under 0.2 electron followed the gradient poorly.", "The remaining notes are on the crystal's structure and ground state.", "The ground state's moments on plutonium are the spins alone, without the orbital moments that spin–orbit coupling brings. The real moments on plutonium, and their order, may be quite different, or they may vanish."]}, "run_times": {"this_property": ["r²SCAN single point with electric field gradients (24 atoms, 96 k-points, spin-polarised, 800 eV cutoff): 80 s on 16 vCPUs (Intel Xeon).", "r²SCAN single point (24 atoms, 96 k-points, spin-polarised): 39 s on 16 vCPUs (Intel Xeon).", "Together these used 32 vCPU-minutes."]}}